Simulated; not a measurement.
{"formula": "Pd(SO4)2", "space_group": "C2/m", "property": "Bader charges", "method": {"name": "r²SCAN+rVV10, with Bader's analysis of the density", "program": "our DFT code", "known_error": "In our tests on over 100 crystals, our DFT code's and VASP's mean charges of an element differed by 0.01 e in the median, and by about 0.3 e at most, in perchlorates, where our DFT code's match a calculation with all the electrons."}, "notes": ["Sites are numbered by element in the order of the structure's list, and are given only where an element's atoms differ by 0.05 e or more.", "A Bader charge is not an oxidation state: in a salt it's usually smaller, and in an alloy it also counts how the atoms share the space.", "Our own script averages the atoms' charges, and gives any maximum of the density on a bond between two like atoms of a non-metal or metalloid to those atoms.", "The remaining notes are on the crystal's structure and ground state.", "In our tests on compounds of Rh, Ir, Pd, Pt or Au with oxygen or a halogen, the gap in r²SCAN+rVV10 was typically 30 to 50% narrower than HSE06's, which may itself be too wide."], "caution": "The crystal's structure or ground state is in some doubt; see the notes after the results.", "structure": {"cell": {"a": 9.518, "b": 6.59, "c": 4.55, "beta": 100.8}, "sites": [["Pd", "2a", 0, 0, 0], ["S", "4i", 0.1966, 0, 0.6576], ["O", "4i", 0.1748, 0, 0.321], ["O", "4i", 0.3467, 0, 0.7636], ["O", "8j", 0.115, 0.1754, 0.7654]], "relaxed_in": "r²SCAN+rVV10", "starting_structure": "a calculated one from the Alexandria database"}, "values": {"mean_charges_e": {"Pd": 1.55, "S": 3.97, "O": -1.19}, "charges_of_unlike_sites_e": {"O1": -1.19, "O2": -1.27, "O3": -1.14}, "mean_basin_volumes_Å3": {"Pd": 12.1, "S": 3.7, "O": 14.8}}, "ground_state": {"method": "r²SCAN+rVV10", "program": "our DFT code", "energy_above_hull_meV_per_atom": 0, "magnetic_order": "none"}, "notes_on_the_results": {"notes": ["The remaining notes are on the crystal's structure and ground state.", "The crystal's relaxation moved far from the starting structure.", "Learned potentials relaxed some other structures of this formula and put them higher, and DFT didn't calculate them, so one may still be lower."]}, "run_times": {"this_property": ["Our DFT code, r²SCAN+rVV10 single point with Bader charges (11 atoms, 288 k-points): 7 s on 16 vCPUs (AMD EPYC)."]}}